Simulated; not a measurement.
{"formula": "Hf2FeCo2", "space_group": "Immm", "property": "Bader charges", "method": {"name": "r²SCAN, with Bader's analysis of the density", "program": "our DFT code", "known_error": "In our tests on over 100 crystals, our DFT code's and VASP's mean charges of an element differed by 0.01 e in the median, and by about 0.3 e at most, in perchlorates, where our DFT code's match a calculation with all the electrons."}, "notes": ["A Bader charge is not an oxidation state: in a salt it's usually smaller, and in an alloy it also counts how the atoms share the space.", "Our own script averages the atoms' charges, and gives any maximum of the density on a bond between two like atoms of a non-metal or metalloid to those atoms.", "Electrons between the atoms, as in an electride, count as an atom's unless the density has a maximum there.", "The values leave out spin–orbit coupling.", "The remaining notes are on the crystal's structure and ground state.", "r²SCAN puts the magnetic metals Cr, Fe and Co too low in energy beside many of their compounds, so one that has been made can seem unstable, most of all where that element is among its competing phases.", "r²SCAN can give a metal moments that are too large, or that the real one lacks, and can choose the wrong order."], "caution": "The crystal's structure or ground state is in some doubt; see the notes after the results.", "values": {"mean_charges_e": {"Hf": 1.43, "Fe": -0.26, "Co": -1.3}, "mean_basin_volumes_Å3": {"Hf": 14.4, "Fe": 14.3, "Co": 16.3}}, "structure": {"cell": {"a": 3.842, "b": 5.14, "c": 7.673}, "sites": [["Hf", "4i", 0, 0, 0.2966], ["Fe", "2b", 0, 0.5, 0.5], ["Co", "4g", 0, 0.2635, 0]], "relaxed_in": "r²SCAN", "starting_structure": "a calculated one from the Alexandria database"}, "ground_state": {"method": "r²SCAN", "program": "our DFT code", "energy_above_hull_meV_per_atom": 126, "magnetic_order": "antiferromagnetic"}, "notes_on_the_results": {"notes": ["The remaining notes are on the crystal's structure and ground state.", "Against the structure on which the magnetic orders were first compared, the lowest one's relaxation strains the crystal by up to 2.8%."]}, "run_times": {"this_property": ["Our DFT code, r²SCAN single point with Bader charges (10 atoms, 960 k-points, spin-polarised): 68 s on 16 vCPUs (AMD EPYC)."]}}